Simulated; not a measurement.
{"series": "Guests put into the same voids of amorphous ZrB₂, in which only the guest changes", "guest": "Sb", "host": "amorphous ZrB₂", "what": "One extra Sb atom, put in turn into each cell's roomiest void and the roomiest that lies 4.5 Å or more from that, and the lowest way that was found out of the place in which it comes to rest. That can be the site of a host atom, which it has pushed away. These are single hops, often uphill or with neighbours moving too, and not a path across the film.", "method": "Plane-wave PAW DFT in our DFT code, in neutral cells at the host's own lattice, with a Gaussian smearing of 0.1 eV and no vibrational terms. r²SCAN relaxed the atoms to about 0.025 eV/Å, and ran climbing-image elastic bands to 0.06, at the one k-point (¼, ¼, ¼) and without the program's default test that a top has only one unstable direction. Its energies are single points with a search for lower electronic states, on a shifted 2×2×2 mesh, with a smooth cutoff centred on 510 eV, and are extrapolated to no smearing. PBEsol and RPBE have the same structures, scaled to the host's volume in that functional, with no relaxation or search of their own, so a very low barrier can come out negative. They start from r²SCAN's state, or for a foreign guest from V to Ni afresh, with a moment on it.", "search": "The learned potential PET-MAD-S 1.6 let the guest fall, up to six times, to any lower state that it found within 2 Å or behind a barrier under 0.3 eV. It then pulled it in up to 16 directions until it rested in a well 2 Å or more away, and relaxed up to six of those paths. r²SCAN ran up to four of the lowest. From r²SCAN's start, another learned potential then made bands to up to 32 points around the guest, and r²SCAN ran up to three of the lowest. Where r²SCAN met a lower start, both searches proposed again from there, for up to six rounds in all. r²SCAN's lowest band from the last start that moves the guest 1.8 Å or more is given, with any that ends in a well preferred. In 1 of the voids a like guest's result pointed to a much lower path or site, so its path, or its whole structure with this guest in its place, was tried too, with more rounds from any lower start. ", "definitions": "The solution energy is the cell's with the guest, less the host's and that of an atom of the guest's element. Where the host relaxed to a lower state once the guest was taken out, that state is the reference (host_settled_by_eV). The barrier is the path's top over its start, and the top over the element is the sum of those two. Any settling of the glass along the path counts in its top and end. An element's reference is its crystal, relaxed in each functional: rhombohedral Sb. A rate is (kT/h) exp(−barrier/kT), with that prefactor assumed, for a guest that is already at the start. It ignores the hop back, and so is no rate of diffusion. Neighbours lie within 0.45 Å of the sum of the two covalent radii. Charges and volumes are Bader's, and are null where the program warned of unstable basins at or beside the guest, and for Be, whose charges proved erratic. Moments are Hirshfeld's, and in a host that is otherwise no magnet a small one on the cell alone may be an artefact. atoms_near lists those within 3.6 Å of the guest, by their x, y and z from it in Å. band is at the one k-point, and gives each image's distance of the guest from its start in Å, and its energy in eV. Of the other bands, an unfinished one was usually stopped as too high, so its top is no saddle, and one to no well ends under 0.05 eV below its top. band's_warnings are the program's own codes. estimated_change_at_a_relaxed_volume_eV comes from the pressures and the bulk modulus, and isn't included in any value.", "lab_check": "This missed its check. It rests on three loose measurements of Cu's activation energy, with a mark of 25% on average. The last probably includes the energy of solution, and our mean top over the element is 58% under it. We found no value that we could use for amorphous Ta–N, Ta–Si–N, Ti–Si–N, W–N or a carbide. In 32 scored cases in metallic glasses the same barrier was on average 53% off, and too low in all. So these single hops' barriers and rates shouldn't be taken for those of long-range diffusion. No solution energy was checked.", "known_errors": "Sites differ, so in nitrides and carbides a case's mean solution energy has a standard error of about 0.24 eV (34% of its typical size), and its mean barrier one of 0.23 eV (18%). In other hosts those are 0.16 eV (26%) and 0.18 eV (16%). A missed path leaves a barrier too high, and a missed site leaves a solution energy too high and usually its barrier too low. A settling of the glass that no run exposed counts as binding, and leaves a solution energy too low. The later rounds of the search lowered the first round's top by over 0.1 eV in 161 of 791 voids. In 5% of hops the motion across the top is chiefly the host's, so the barrier of the guest's own step may differ. In 15 cases, a search twice as hard from another seed moved 90 solution energies by a mean of 0.24 eV (31% of their mean size): 22 down and 14 up by over 0.1 eV, and at worst by 2.0. It moved 88 barriers by a mean of 0.29 eV (22% of their mean size): 22 down and 24 up by over 0.1 eV, and at worst by 2.5. It moved those 15 cases' mean barriers by a mean of 0.16 eV (12% of their mean size). Going from the one k-point to the mesh moved 1309 barriers of voids and vacancies by a mean of 0.05 eV (5% of their mean size), and a 3×3×3 mesh then moved 16 voids' barriers by a mean of 0.02 eV (1% of their mean size). VASP's r²SCAN, on the same structures, differed from 23 barriers by a mean of 0.005 eV (0.5% of their mean size). The test of a top's order left 13 voids' barriers unchanged, 12 of them in metallic glasses. Three more, in trial cells of nitrides, gave no comparison, as the repeat found a lower start. No larger cell was tried.", "the_host": {"cells": "3 periodic cells with no surface, chosen from four or five for a low energy and no strong Bragg peak, though so small a cell can be partly ordered or demixed. Learned potentials quenched them from the melt (NEP89, under 1 GPa, at about 9 and 40 K/ps). The learned PET-MAD-S 1.6 annealed each briefly and kept whichever of 600 or more local disturbances, swaps of unlike atoms among them, lowered it, and r²SCAN relaxed it to about zero stress. Such a glass can still settle further, and a deposited film can be more porous, less pure or crystalline.", "atoms_in_a_cell": {"B": 80, "Zr": 40}, "in_r²SCAN_without_spin": {"density_g_cm3": 5.58, "one_cell's_rough_bulk_modulus_GPa": 190, "states_at_the_Fermi_level_per_eV_and_atom": 0.25, "mean_Bader_charges_e": {"B": -0.79, "Zr": 1.57}}}, "over_the_voids": {"solution_energy_eV": {"count": 6, "mean": {"r²SCAN": 1.95, "PBEsol": 1.62, "RPBE": 1.92}, "r²SCAN's_range": [0.94, 2.89], "r²SCAN's_standard_error": 0.3, "methods'_agreement_beyond_0.05_eV": {"on_each_member's_sign": {"agree": 6, "disagree": 0}, "on_each_pair's_order": {"agree": 14, "disagree": 0, "too_close_to_tell": 1}}}, "barrier_eV": {"count": 6, "mean": {"r²SCAN": 2.83, "PBEsol": 2.94, "RPBE": 2.75}, "r²SCAN's_range": [1.14, 3.91], "r²SCAN's_standard_error": 0.42, "methods'_agreement_beyond_0.05_eV": {"on_each_member's_sign": {"agree": 6, "disagree": 0}, "on_each_pair's_order": {"agree": 15, "disagree": 0}}}, "top_over_the_element_eV": {"count": 6, "mean": {"r²SCAN": 4.78, "PBEsol": 4.56, "RPBE": 4.67}, "r²SCAN's_range": [3.46, 5.78], "r²SCAN's_standard_error": 0.35, "methods'_agreement_beyond_0.05_eV": {"on_each_member's_sign": {"agree": 6, "disagree": 0}, "on_each_pair's_order": {"agree": 14, "disagree": 1}}}}, "voids": [{"cell": 1, "took_the_site_of_a_host_atom": "B", "solution_energy_eV": {"r²SCAN": 1.82, "PBEsol": 1.51, "RPBE": 1.77}, "barrier_eV": {"r²SCAN": 3.73, "PBEsol": 3.86, "RPBE": 3.65}, "top_over_the_element_eV": {"r²SCAN": 5.55, "PBEsol": 5.36, "RPBE": 5.43}, "end_over_start_eV": {"r²SCAN": 2.79, "PBEsol": 2.9, "RPBE": 2.68}, "log10_of_the_hop's_rate_per_s": {"100 °C": {"r²SCAN": -37.5, "PBEsol": -39.2, "RPBE": -36.5, "spread": 2.7}, "400 °C": {"r²SCAN": -14.8, "PBEsol": -15.7, "RPBE": -14.2, "spread": 1.5}}, "in_r²SCAN": {"start's_distance_from_the_void_Å": 1.1, "at_the_start": {"neighbours": {"B": {"count": 2, "shortest_Å": 2.4, "mean_Å": 2.48}, "Zr": {"count": 8, "shortest_Å": 2.85, "mean_Å": 3.05}}, "charge_e": -0.55, "volume_Å³": 22.7, "moment_μB": 0.0, "atoms_near": "B -1.96 0.24 -1.35; B 1.55 -1.37 -1.52; B 0.64 -2.62 -0.73; Zr 1.81 -1.82 1.25; Zr -1.48 2.45 -0.04; B 1.11 2.57 -0.65; B -0.42 -1.87 2.24; B 0.47 -0.42 2.90; Zr 1.33 1.77 1.98; Zr 0.02 1.19 -2.74; Zr -2.64 -0.54 1.40; Zr 3.00 0.91 -0.52; Zr -0.75 -1.82 -2.51; Zr -1.61 -2.86 0.08; B -2.88 -1.18 -1.39; B -2.37 1.67 -2.13"}, "host_atoms_displaced_over_1_Å_at_the_start": {"B": 4}, "rise_in_the_cell's_pressure_on_insertion_GPa": 3.1, "estimated_change_at_a_relaxed_volume_eV": {"solution_energy": -0.22, "barrier": -0.21}, "at_the_top": {"neighbours": {"B": {"count": 3, "shortest_Å": 2.02, "mean_Å": 2.36}, "Zr": {"count": 7, "shortest_Å": 2.7, "mean_Å": 3.02}}, "charge_e": null, "moment_μB": 0.0, "atoms_near": "B -0.06 -1.93 -0.60; B 0.88 2.15 -0.69; B -2.22 -0.13 -1.39; Zr -1.76 2.05 -0.05; Zr 1.17 1.36 2.07; Zr -0.29 0.84 -2.78; Zr 1.55 -2.26 1.15; Zr 2.89 0.51 -0.52; B 0.25 -0.89 2.86; Zr -2.74 -0.99 1.41; B -0.60 -2.33 2.21; B 0.36 3.33 0.48; B 0.51 -3.32 -1.04; Zr -1.05 -2.15 -2.63"}, "moving_most_across_the_top": "B, 2.0 Å from the guest", "at_the_end": {"neighbours": {"B": {"count": 3, "shortest_Å": 2.19, "mean_Å": 2.34}, "Zr": {"count": 7, "shortest_Å": 2.72, "mean_Å": 2.96}}, "charge_e": -0.45, "volume_Å³": 22.1, "moment_μB": 0.0}, "jump_Å": 2.08, "neighbours_left_behind": 5, "other_atoms_that_moved_over_1_Å": ["B 2.8"], "band": [[0.0, 0.0], [0.2, 1.89], [0.5, 3.85], [0.6, 2.78], [0.5, 2.28], [1.3, 3.4], [2.1, 2.99]], "band's_warnings": ["neb_end_point"], "other_bands'_tops_eV": ["4.33", "9.98 (unfinished)"], "moved_with_spin": false, "rise_in_the_cell's_pressure_from_start_to_top_GPa": 1.24}}, {"cell": 1, "solution_energy_eV": {"r²SCAN": 0.94, "PBEsol": 0.86, "RPBE": 1.0}, "barrier_eV": {"r²SCAN": 3.91, "PBEsol": 4.13, "RPBE": 3.77}, "top_over_the_element_eV": {"r²SCAN": 4.85, "PBEsol": 4.99, "RPBE": 4.77}, "end_over_start_eV": {"r²SCAN": 3.32, "PBEsol": 3.48, "RPBE": 3.22}, "log10_of_the_hop's_rate_per_s": {"100 °C": {"r²SCAN": -39.9, "PBEsol": -42.9, "RPBE": -38.1, "spread": 4.8}, "400 °C": {"r²SCAN": -16.1, "PBEsol": -17.8, "RPBE": -15.1, "spread": 2.7}}, "in_r²SCAN": {"start's_distance_from_the_void_Å": 1.4, "at_the_start": {"neighbours": {"B": {"count": 2, "shortest_Å": 2.33, "mean_Å": 2.42}, "Zr": {"count": 6, "shortest_Å": 2.92, "mean_Å": 3.05}}, "charge_e": -0.39, "volume_Å³": 24.6, "moment_μB": 0.0, "atoms_near": "B -1.81 0.39 -1.41; B 1.95 -0.45 1.52; B -1.60 0.80 2.12; Zr 1.16 2.04 -1.74; B 2.29 1.20 1.39; Zr -0.11 -1.38 2.66; B -0.94 -2.78 0.71; Zr 1.61 -2.57 0.23; Zr -1.33 -1.92 -2.03; Zr 0.11 2.85 1.22; B 1.36 0.77 2.69; Zr -2.80 -1.13 0.88; B -1.06 0.66 -2.97"}, "host_atoms_displaced_over_1_Å_at_the_start": {"B": 4, "Zr": 1}, "rise_in_the_cell's_pressure_on_insertion_GPa": 3.69, "estimated_change_at_a_relaxed_volume_eV": {"solution_energy": -0.32, "barrier": -0.42}, "at_the_top": {"neighbours": {"B": {"count": 2, "shortest_Å": 2.22, "mean_Å": 2.34}, "Zr": {"count": 5, "shortest_Å": 2.67, "mean_Å": 3.01}}, "charge_e": -0.37, "volume_Å³": 24.9, "moment_μB": 0.0, "atoms_near": "B -1.96 0.33 1.01; B -1.85 -0.73 -1.43; Zr 1.21 2.30 0.61; Zr -1.51 -2.20 0.44; B 1.74 1.04 -1.82; Zr 1.88 -1.86 -1.11; B -2.89 0.28 -0.59; B 3.07 0.71 -0.78; B 1.49 0.97 2.84; Zr -0.31 2.59 -2.15; Zr -2.23 2.59 -0.03; B -3.45 -0.40 0.81"}, "moving_most_across_the_top": "the guest", "at_the_end": {"neighbours": {"B": {"count": 4, "shortest_Å": 2.28, "mean_Å": 2.42}, "Zr": {"count": 7, "shortest_Å": 2.86, "mean_Å": 2.97}}, "charge_e": -0.43, "volume_Å³": 23.1, "moment_μB": 0.0}, "jump_Å": 3.27, "neighbours_left_behind": 5, "other_atoms_that_moved_over_1_Å": ["B 3.0", "B 2.2", "B 1.1", "B 1.1"], "band": [[0.0, 0.0], [0.1, 0.62], [0.1, 2.13], [0.1, 3.24], [0.2, 3.11], [0.2, 3.12], [1.0, 3.08], [1.3, 3.39], [2.3, 3.93], [2.8, 3.67], [3.3, 3.39]], "other_bands'_tops_eV": ["4.69", "4.92"], "moved_with_spin": false, "rise_in_the_cell's_pressure_from_start_to_top_GPa": 2.02}}, {"cell": 2, "doubts": ["Some of these results are doubtful; see the notes after them."], "solution_energy_eV": {"r²SCAN": 1.27, "PBEsol": 0.89, "RPBE": 1.28}, "barrier_eV": {"r²SCAN": 3.03, "PBEsol": 3.24, "RPBE": 3.0}, "top_over_the_element_eV": {"r²SCAN": 4.3, "PBEsol": 4.13, "RPBE": 4.28}, "end_over_start_eV": {"r²SCAN": 3.02, "PBEsol": 3.13, "RPBE": 2.96}, "log10_of_the_hop's_rate_per_s": {"100 °C": {"r²SCAN": -28.0, "PBEsol": -30.8, "RPBE": -27.6, "spread": 3.2}, "400 °C": {"r²SCAN": -9.5, "PBEsol": -11.1, "RPBE": -9.3, "spread": 1.8}}, "in_r²SCAN": {"start's_distance_from_the_void_Å": 0.4, "at_the_start": {"neighbours": {"B": {"count": 2, "shortest_Å": 2.4, "mean_Å": 2.53}, "Zr": {"count": 6, "shortest_Å": 2.78, "mean_Å": 2.88}}, "charge_e": -0.78, "volume_Å³": 24.3, "moment_μB": 0.0, "atoms_near": "B 2.08 0.14 1.19; B -1.99 -1.77 -0.09; B -1.14 2.16 1.09; Zr 1.61 1.49 -1.71; Zr -0.59 -1.19 -2.46; Zr -2.21 0.06 1.81; Zr 0.51 -1.04 2.62; Zr 0.66 -2.86 -0.01; B -0.22 1.66 2.46; B 1.40 1.18 2.44; Zr -1.79 1.87 -1.64; B -3.13 -0.59 -0.49; B 2.62 -1.57 1.50"}, "host_atoms_displaced_over_1_Å_at_the_start": {"B": 3}, "rise_in_the_cell's_pressure_on_insertion_GPa": 2.51, "estimated_change_at_a_relaxed_volume_eV": {"solution_energy": -0.15, "barrier": -0.19}, "at_the_top": {"neighbours": {"B": {"count": 2, "shortest_Å": 2.09, "mean_Å": 2.37}, "Zr": {"count": 5, "shortest_Å": 2.54, "mean_Å": 2.72}}, "charge_e": -0.52, "volume_Å³": 22.2, "moment_μB": 0.0, "atoms_near": "B -1.99 -0.42 -0.51; Zr 2.17 -0.10 -1.32; B -1.35 -1.87 -1.29; Zr 1.15 0.76 2.26; Zr -1.75 1.65 1.29; Zr -0.42 0.42 -2.78; Zr -1.37 -2.15 1.25; B 1.07 -2.02 1.96; B -2.74 0.98 -0.94; B 2.62 1.64 0.57; B -1.08 -0.27 2.96; B 1.48 2.81 0.88; B 3.19 0.03 1.06; B 1.14 -1.89 -2.79; B 0.67 -3.38 0.96; B -0.67 -2.02 -2.88"}, "moving_most_across_the_top": "the guest", "at_the_end": {"neighbours": {"B": {"count": 3, "shortest_Å": 2.13, "mean_Å": 2.41}, "Zr": {"count": 5, "shortest_Å": 2.55, "mean_Å": 2.77}}, "charge_e": -0.35, "volume_Å³": 21.0, "moment_μB": 0.0}, "jump_Å": 2.11, "neighbours_left_behind": 3, "other_atoms_that_moved_over_1_Å": ["Zr 1.9", "B 1.4"], "band": [[0.0, 0.0], [0.1, 0.03], [0.1, 0.1], [0.2, 0.51], [0.3, 0.88], [0.4, 0.95], [0.5, 1.21], [0.8, 1.96], [1.3, 2.96], [1.7, 3.19], [2.1, 3.12]], "other_bands'_tops_eV": ["3.30", "3.44", "4.35 (unfinished)"], "moved_with_spin": false, "rise_in_the_cell's_pressure_from_start_to_top_GPa": 1.31}, "notes_on_the_results": {"doubts": ["The end lies under 0.05 eV below the top, on the band or in the single points, so the guest may fall straight back."]}}, {"cell": 2, "solution_energy_eV": {"r²SCAN": 2.89, "PBEsol": 2.7, "RPBE": 2.89}, "barrier_eV": {"r²SCAN": 2.9, "PBEsol": 2.97, "RPBE": 2.75}, "top_over_the_element_eV": {"r²SCAN": 5.78, "PBEsol": 5.67, "RPBE": 5.64}, "end_over_start_eV": {"r²SCAN": 2.49, "PBEsol": 2.54, "RPBE": 2.38}, "log10_of_the_hop's_rate_per_s": {"100 °C": {"r²SCAN": -26.2, "PBEsol": -27.2, "RPBE": -24.2, "spread": 3.0}, "400 °C": {"r²SCAN": -8.5, "PBEsol": -9.1, "RPBE": -7.4, "spread": 1.7}}, "in_r²SCAN": {"start's_distance_from_the_void_Å": 0.9, "at_the_start": {"neighbours": {"B": {"count": 3, "shortest_Å": 2.21, "mean_Å": 2.4}, "Zr": {"count": 6, "shortest_Å": 2.6, "mean_Å": 2.9}}, "charge_e": -0.46, "volume_Å³": 20.9, "moment_μB": 0.0, "atoms_near": "B -1.04 -1.71 -0.92; B 0.39 -1.01 -2.18; B 2.02 -0.42 -1.51; Zr 0.04 2.49 0.72; Zr 1.20 -2.37 0.76; B 0.18 0.73 2.79; Zr -1.97 -1.33 1.70; Zr 0.96 1.56 -2.39; B -1.38 2.29 -1.43; Zr -2.85 1.06 0.15; B -1.51 1.10 2.41; Zr 2.74 0.53 1.33; B 1.75 -2.02 -1.72; B 0.67 -0.95 3.01; B -1.37 -1.57 -2.54; B 3.13 0.80 -1.21; B -1.15 -3.25 -0.24; B 2.73 2.29 -0.50"}, "host_atoms_displaced_over_1_Å_at_the_start": {"B": 1}, "rise_in_the_cell's_pressure_on_insertion_GPa": 3.4, "estimated_change_at_a_relaxed_volume_eV": {"solution_energy": -0.27, "barrier": -0.15}, "at_the_top": {"neighbours": {"B": {"count": 5, "shortest_Å": 2.21, "mean_Å": 2.49}, "Zr": {"count": 6, "shortest_Å": 2.64, "mean_Å": 2.97}}, "charge_e": -0.28, "volume_Å³": 21.2, "moment_μB": 0.0, "atoms_near": "B -0.04 0.92 -2.02; B 0.27 -2.37 -0.10; B 0.79 -1.92 1.45; Zr -0.74 1.03 2.31; B 0.32 2.42 -1.07; B -1.14 -2.23 -0.93; Zr -2.47 0.00 -1.21; Zr 2.51 -0.13 1.16; B 1.65 1.33 -1.85; Zr 1.12 -1.49 -2.32; Zr -1.67 -2.25 1.39; B 2.87 0.12 -1.31; B -1.53 -1.87 -2.53; Zr -1.71 3.13 0.38"}, "moving_most_across_the_top": "B, 2.4 Å from the guest", "at_the_end": {"neighbours": {"B": {"count": 4, "shortest_Å": 2.29, "mean_Å": 2.47}, "Zr": {"count": 5, "shortest_Å": 2.66, "mean_Å": 2.84}}, "charge_e": -0.34, "volume_Å³": 21.6, "moment_μB": 0.0}, "jump_Å": 2.68, "neighbours_left_behind": 7, "other_atoms_that_moved_over_1_Å": ["B 2.0", "B 1.5"], "band": [[0.0, 0.0], [0.2, 1.09], [0.5, 1.53], [0.8, 2.07], [1.9, 2.35], [2.5, 2.98], [2.7, 2.61]], "other_bands'_tops_eV": ["3.49 (unfinished)", "3.67 (unfinished)", "3.73 (unfinished)", "3.73 (unfinished)", "3.73 (unfinished)"], "moved_with_spin": false, "rise_in_the_cell's_pressure_from_start_to_top_GPa": 0.85}}, {"cell": 3, "solution_energy_eV": {"r²SCAN": 2.43, "PBEsol": 1.95, "RPBE": 2.35}, "barrier_eV": {"r²SCAN": 2.28, "PBEsol": 2.1, "RPBE": 2.13}, "top_over_the_element_eV": {"r²SCAN": 4.71, "PBEsol": 4.06, "RPBE": 4.47}, "end_over_start_eV": {"r²SCAN": 2.06, "PBEsol": 2.0, "RPBE": 1.92}, "log10_of_the_hop's_rate_per_s": {"100 °C": {"r²SCAN": -17.9, "PBEsol": -15.5, "RPBE": -15.9, "spread": 2.4}, "400 °C": {"r²SCAN": -3.9, "PBEsol": -2.6, "RPBE": -2.8, "spread": 1.3}}, "in_r²SCAN": {"start's_distance_from_the_void_Å": 3.1, "at_the_start": {"neighbours": {"B": {"count": 2, "shortest_Å": 2.25, "mean_Å": 2.32}, "Zr": {"count": 6, "shortest_Å": 2.74, "mean_Å": 2.96}}, "charge_e": -0.65, "volume_Å³": 25.0, "moment_μB": 0.0, "atoms_near": "B -1.77 1.16 0.76; B 0.29 -0.44 -2.33; Zr -1.05 2.07 -1.44; Zr 1.49 -0.34 2.32; B 0.51 -2.12 -1.82; Zr 0.41 -2.79 0.68; Zr -1.86 -0.88 2.05; Zr 2.24 1.73 -0.91; Zr 2.76 -1.50 -1.48; B -0.71 -3.16 -1.29"}, "host_atoms_displaced_over_1_Å_at_the_start": {"B": 3}, "rise_in_the_cell's_pressure_on_insertion_GPa": 3.11, "estimated_change_at_a_relaxed_volume_eV": {"solution_energy": -0.21, "barrier": -0.05}, "at_the_top": {"neighbours": {"B": {"count": 2, "shortest_Å": 2.4, "mean_Å": 2.5}, "Zr": {"count": 6, "shortest_Å": 2.69, "mean_Å": 2.96}}, "charge_e": -0.64, "volume_Å³": 24.7, "moment_μB": 0.0, "atoms_near": "B 1.11 -1.63 1.37; B -0.95 -1.54 -1.86; Zr -1.21 -2.31 0.67; Zr 0.86 2.32 -1.10; Zr -1.23 1.17 2.20; Zr 1.68 -1.16 -1.88; B -1.33 0.08 -2.58; B 1.64 2.48 1.25; Zr 3.07 0.12 1.04; B 2.43 -2.22 0.39; B 3.16 1.05 -1.18; B -3.03 1.66 0.76; B 0.15 -2.35 2.66; B 0.01 0.92 -3.44; Zr -2.38 2.24 -1.43"}, "moving_most_across_the_top": "the guest", "at_the_end": {"neighbours": {"B": {"count": 1, "shortest_Å": 2.19, "mean_Å": 2.19}, "Zr": {"count": 5, "shortest_Å": 2.69, "mean_Å": 2.82}}, "charge_e": -0.71, "volume_Å³": 25.1, "moment_μB": 0.0}, "jump_Å": 2.12, "neighbours_left_behind": 4, "other_atoms_that_moved_over_1_Å": ["Zr 1.8"], "band": [[0.0, 0.0], [0.5, 0.23], [0.9, 0.61], [0.5, 1.35], [0.4, 1.73], [0.9, 1.92], [1.2, 2.11], [1.5, 2.21], [1.8, 2.09], [2.1, 2.01]], "other_bands'_tops_eV": ["5.88 (unfinished)"], "moved_with_spin": false, "rise_in_the_cell's_pressure_from_start_to_top_GPa": 0.34}}, {"cell": 3, "solution_energy_eV": {"r²SCAN": 2.32, "PBEsol": 1.79, "RPBE": 2.24}, "barrier_eV": {"r²SCAN": 1.14, "PBEsol": 1.37, "RPBE": 1.19}, "top_over_the_element_eV": {"r²SCAN": 3.46, "PBEsol": 3.15, "RPBE": 3.43}, "end_over_start_eV": {"r²SCAN": 1.0, "PBEsol": 1.12, "RPBE": 1.01}, "log10_of_the_hop's_rate_per_s": {"100 °C": {"r²SCAN": -2.5, "PBEsol": -5.6, "RPBE": -3.2, "spread": 3.1}, "400 °C": {"r²SCAN": 4.6, "PBEsol": 2.9, "RPBE": 4.2, "spread": 1.7}}, "host_settled_by_eV": {"r²SCAN": 0.18}, "in_r²SCAN": {"start's_distance_from_the_void_Å": 0.7, "at_the_start": {"neighbours": {"B": {"count": 2, "shortest_Å": 2.29, "mean_Å": 2.43}, "Zr": {"count": 6, "shortest_Å": 2.77, "mean_Å": 2.92}}, "charge_e": -0.57, "volume_Å³": 22.9, "moment_μB": 0.0, "atoms_near": "B 2.05 0.98 0.28; B -2.01 -1.16 -1.11; Zr 1.70 -1.65 1.45; B -1.58 0.28 -2.28; B -1.46 1.86 -1.50; Zr 0.49 -1.22 -2.52; Zr -2.72 0.84 0.33; B 2.16 1.27 -1.46; Zr -0.51 0.31 2.88; Zr -1.62 -2.31 1.12; Zr 0.34 3.02 -0.41; B 1.68 2.22 1.49; B 0.07 2.57 1.92; B -1.74 -2.80 -1.40"}, "host_atoms_displaced_over_1_Å_at_the_start": {"B": 2}, "rise_in_the_cell's_pressure_on_insertion_GPa": 2.42, "estimated_change_at_a_relaxed_volume_eV": {"solution_energy": -0.23, "barrier": -0.18}, "at_the_top": {"neighbours": {"B": {"count": 2, "shortest_Å": 2.06, "mean_Å": 2.13}, "Zr": {"count": 6, "shortest_Å": 2.64, "mean_Å": 3.08}}, "charge_e": -0.46, "volume_Å³": 24.5, "moment_μB": 0.0, "atoms_near": "B 0.03 1.43 -1.48; B -1.04 0.81 1.76; Zr -0.26 -1.75 1.96; Zr 2.70 -0.58 -0.36; Zr -1.38 -1.20 -2.19; B -0.13 2.23 1.85; B 0.39 0.61 -3.01; Zr 1.71 2.82 0.18; Zr -1.42 2.98 -0.17; B 1.90 -0.44 -2.75; B 1.69 -2.18 -2.20; B 0.74 2.35 -2.56; Zr 0.86 0.65 3.41; B -1.90 2.22 2.10"}, "moving_most_across_the_top": "B, 2.1 Å from the guest", "at_the_end": {"neighbours": {"B": {"count": 3, "shortest_Å": 2.09, "mean_Å": 2.3}, "Zr": {"count": 6, "shortest_Å": 2.72, "mean_Å": 3.0}}, "charge_e": -0.41, "volume_Å³": 23.8, "moment_μB": 0.0}, "jump_Å": 2.13, "neighbours_left_behind": 4, "other_atoms_that_moved_over_1_Å": ["B 1.8"], "band": [[0.0, 0.0], [0.1, 0.12], [0.2, 0.63], [0.2, 1.06], [0.2, 0.72], [0.7, 0.96], [1.2, 0.37], [1.4, 0.26], [1.5, 0.87], [1.8, 1.23], [2.1, 1.02]], "other_bands'_tops_eV": ["2.73", "2.35 (unfinished)", "2.55 (unfinished)", "2.70 (unfinished)", "4.00 (unfinished)"], "moved_with_spin": false, "rise_in_the_cell's_pressure_from_start_to_top_GPa": 1.04}}], "run_times": ["a search for paths on the learned potential PET-MAD-S 1.6 (121 atoms): 7,975 s on 16 vCPUs (AMD EPYC).", "r²SCAN relaxations and elastic bands in our DFT code, for a guest in a void, 17 runs (121 atoms): 23 to 81 s each on one H100.", "searches for saddles and their ends with a learned potential, and not DFT, 8 runs (121 atoms): 38 to 99 s each on one shared H100.", "searches for lower electronic states, and single points in r²SCAN, PBEsol and RPBE, in our DFT code, 9 runs (120 to 121 atoms): 23 to 69 s each on one H100.", "a search for paths on the learned potential PET-MAD-S 1.6, 2 runs (121 atoms): 1,202 to 3,737 s each on 4 vCPUs (AMD EPYC).", "r²SCAN relaxation of an element's crystal in our DFT code (2 atoms): 18 s on 8 vCPUs (AMD EPYC).", "PBEsol relaxation of an element's crystal in our DFT code (2 atoms): 12 s on 8 vCPUs (AMD EPYC).", "RPBE relaxation of an element's crystal in our DFT code (2 atoms): 16 s on 8 vCPUs (AMD EPYC).", "searches for lower electronic states, and single points in r²SCAN, PBEsol and RPBE, in our DFT code (120 atoms): 20 s on one H200."]}